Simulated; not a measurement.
{"property": "adsorption energy", "adsorbate": "AlCl3", "adsorbate_name": "aluminium trichloride", "adsorbate_formula": "AlCl3", "surface": "Pt(111), with a quarter layer of O in fcc hollows (2×2)", "series": ["Adsorption of the methylaluminium chlorides on Pt(111), with a quarter layer of O in fcc hollows (2×2), changing the number of Cl", "Adsorption of compounds of Al on Pt(111), with a quarter layer of O in fcc hollows (2×2), changing the ligands", "Adsorption of AlCl3 on metals with adsorbed O, changing the metal, with its usual cover of O"], "definition": "The energy of the slab with one adsorbate, less those of the relaxed clean slab and the free adsorbate, so that a negative one means binding. It has no zero-point, thermal or spin–orbit term.", "method": "Plane-wave PAW DFT, with a dipole correction and Gaussian smearing of 0.2 eV, extrapolated to none. r²SCAN+rVV10 relaxed the slabs at a cutoff of 570 eV with a shifted 2×2 mesh, and their energies are single points with a Γ-centred 3×3 mesh. rev-vdW-DF2 and vdW-DF2 each relaxed the lowest structure and its references again, with no search of its own (so a looser form may be lower in it) and with the slab scaled to its own lattice, at 510 eV (570 for vdW-DF2). The free adsorbate is in a box, at Γ with 0.01 eV of smearing. The DFT code's cutoffs are the middle of a smooth edge, and its single points have its search for lower electronic states. The slab's runs have no spin.", "slab": "The slab was cut from the bulk crystal, with 4 atomic layers. The lowest 2 are held at the bulk's places. Its cell has 64 Pt and 4 O, and one adsorbate on one side, which is 0.94 per nm².", "search": "The learned potential PET-MAD with D3 and another learned potential proposed poses from 208 starts and 48 further moves. DFT took a few steps in 10 trials, and went on to relax 4. The search was for the whole molecule, and didn't look for its reactions, whose products may lie much lower. Starts were put in contact, so a barrier may lie between the gas and a structure here.", "known_errors": "This sort of face wasn't checked against measurements. On others r²SCAN+rVV10 mostly bound small adsorbates too strongly, with mean errors of 23% for atoms, radicals and CO on bare metals, 31% for other molecules there and 41% on bare conducting compounds. Against the RPA on its own structures, on Cu, Ru, Mo and TiN, r²SCAN+rVV10 bound molecules more strongly by 0.42 eV on average (44%, in 38 cases), and atoms and radicals by 0.45 eV (12%, in 17). rev-vdW-DF2 did so by 21% and 13%. In 70 random cases, two searches that were at least as thorough as this one differed by over 0.05 eV in five (by up to 1.2 eV, or about 50%), and in a sixth only one of them found a minimum with the molecule whole. So a lower structure is missed in a few per cent or more. In 25 cases, 1.3 to 2 times the area moved the energy by 0.02 eV on average (1%), and 0.19 at most. On ten metallic faces two more held layers moved CO's and O's energies by 0.06 eV on average (2%), and by 0.13 at most.", "notes": ["The energies count from a single molecule, but its vapour can be largely dimers or larger clusters, from which it would bind less strongly."], "adsorption_energy_eV": {"r²SCAN+rVV10": -2.09, "rev-vdW-DF2": -1.77, "vdW-DF2": -1.56}, "agreement": "The 3 functionals agree on the sign. They span 0.53 eV, or 25% of r²SCAN+rVV10's value.", "the_same_from_half_of_Al2Cl6_eV": {"r²SCAN+rVV10": -1.38, "rev-vdW-DF2": -1.14, "vdW-DF2": -1.06}, "log10_of_the_desorption_rate_per_s": {"about": "Only an estimate, which takes the binding energy for the barrier. Its prefactor of 1e16 per second is assumed, and could be off by two or three powers of ten. Each 0.1 eV of error in the energy is about another, and r²SCAN+rVV10 mostly binds too strongly, so the true rate is probably higher, and may lie outside the range. A reaction may come first.", "150 °C": {"r²SCAN+rVV10": -9, "range_over_the_functionals": [-9, -3]}, "300 °C": {"r²SCAN+rVV10": -2, "range_over_the_functionals": [-2, 2]}}, "in_r²SCAN+rVV10": {"geometry": {"about": "A bond here is a distance within 0.4 Å of the sum of two covalent radii, or 0.3 Å with H.", "binding": "Its Al is bonded to 1 O of the surface; 1 of its Cl is bonded to 1 Pt of the surface.", "bonds_to_the_surface": {"adsorbate Al (which had bonds to 3 Cl) to surface O (which had bonds to 3 Pt)": {"ang": [1.8], "bond_index_ICOBI": [0.5]}, "adsorbate Cl (which had bonds to 1 Al) to surface Pt": {"ang": [2.47], "bond_index_ICOBI": [0.25]}}, "height_of_its_lowest_Cl_over_the_outermost_O_ang": 1.26, "its_most_changed_bonds_free_and_adsorbed_ang": {"Al–Cl": [[2.066, 2.248], [2.066, 2.103], [2.066, 2.088]]}, "angles_free_and_adsorbed_deg": {"at its bonded Al": [[120.0, 120.0, 120.0], [109.0, 109.3, 121.7]]}, "largest_move_in_the_slab_but_for_H_ang": {"Pt": 0.12}, "shortest_distance_to_its_periodic_images_ang": 7.51}, "parts_of_the_energy_eV": {"straining_the_slab": 0.27, "straining_the_adsorbate": 0.73, "joining_the_two_in_those_shapes": -3.09}, "rVV10's_term_within_the_whole_eV": -0.51, "bader_charges_e": {"net_on_the_adsorbate's_atoms": 0.24, "at_its_closest_bonds_before_and_after": {"adsorbate Al (which had bonds to 3 Cl)": [2.44, 2.5], "surface O (which had bonds to 3 Pt)": [-0.74, -1.14], "adsorbate Cl (which had bonds to 1 Al)": [-0.81, -0.63], "surface Pt": [-0.06, 0.06]}}, "dipole_of_the_free_adsorbate_debye": 0.0, "work_function_clean_and_covered_eV": [5.89, 6.46], "d_band_centre_of_the_clean_site_from_the_fermi_level_eV": {"Pt": -2.42}, "vibrations": {"about": "Harmonic and unscaled. The slab is fixed but for atoms bonded to the adsorbate (unless 6.5 or more times as heavy as their partner), so some modes are partly the slab's. The zero-point change is with all of it fixed. The adsorbed list has only modes with over 12% of their kinetic energy on the adsorbate, so it may lack the Al–O stretching against the surface, in which mostly the slab's lighter atom moves. Modes against the surface are rough, and those under 100 cm⁻¹ aren't listed.", "free_per_cm": [626, 624, 385, 200, 146, 145], "adsorbed_per_cm": [658, 582, 466, 389, 362, 337, 251, 197, 150, 139], "change_of_zero_point_energy_on_adsorption_eV": 0.03}, "other_relaxed_structures": [{"binding": "Its Al is bonded to 1 O of the surface; 2 of its Cl are each bonded to 1 Pt of the surface. Within the slab 2 Pt–O bonds opened.", "closest_bonds": ["adsorbate Al (which had bonds to 3 Cl) to surface O (which had bonds to 3 Pt), 1.71 Å", "adsorbate Cl (which had bonds to 1 Al) to surface Pt, 2.43 Å"], "energy_from_the_same_zero_eV": -2.07}], "structure": {"about": "In Å, from the slab's nearest atom, with z along the outward normal.", "cell_ang": [[11.102, 0.0, 0.0], [-5.551, 9.615, 0.0], [0.0, 0.0, 29.0]], "adsorbate": ["Al -0.18 0.70 1.65", "Cl 1.46 0.09 2.79", "Cl -2.16 0.26 2.23", "Cl -0.01 2.90 1.23"], "nearest_atoms_of_the_slab": ["O 0.00 0.00 0.00", "Pt 0.00 3.13 -1.23", "Pt -1.48 0.77 -1.31", "Pt 1.47 0.77 -1.28", "O -2.77 4.74 -0.04", "O 2.78 4.74 -0.04", "Pt 2.80 3.10 -1.19", "Pt -2.81 3.10 -1.20", "Pt 0.00 -1.74 -1.23", "Pt -1.34 5.59 -1.18", "Pt 1.34 5.59 -1.19"]}}, "as_the_other_functionals_relaxed_it": {"rev-vdW-DF2": {"lattice_longer_by_percent": 0.7, "bond_from_its_Al_to_O_ang": 1.82}, "vdW-DF2": {"lattice_longer_by_percent": 4.9, "bond_from_its_Al_to_O_ang": 1.84}}, "orbital_levels_from_the_vacuum_eV": {"about": "An empty level within 1.2 eV of the vacuum is left out.", "r²SCAN+rVV10": {"free_adsorbate": {"highest_filled": -8.32, "lowest_empty": -1.8}}}, "runs_below": "They are those on the slab with its adsorbate, and any that ran out of memory. The references' had like inputs, and are left out with their warnings. The first steps were stopped after six on purpose, which the DFT code can call a failure.", "run_times": ["relaxations with a learned potential, and not DFT (72 atoms): 17 s on one shared H100.", "search for poses with the learned potential PET-MAD-S 1.6.0 and D3 (72 atoms): 1,047 s on 16 vCPUs (AMD EPYC).", "r²SCAN+rVV10 first steps from several poses in the DFT code, 3 runs (72 atoms): 388 to 1,310 s each on 8 vCPUs (AMD EPYC).", "r²SCAN+rVV10 relaxation (72 atoms): 624 s on 8 vCPUs (AMD EPYC).", "r²SCAN+rVV10 forces at displaced structures, for vibrations, in the DFT code (72 atoms): 3,165 s on 8 vCPUs (AMD EPYC).", "r²SCAN+rVV10 single point, 3 runs (72 atoms): 400 to 1,058 s each on 8 vCPUs (AMD EPYC).", "rev-vdW-DF2 relaxation (72 atoms): 208 s on 8 vCPUs (AMD EPYC).", "rev-vdW-DF2 single point (72 atoms): 90 s on 8 vCPUs (AMD EPYC).", "vdW-DF2 relaxation (72 atoms): 522 s on 8 vCPUs (AMD EPYC).", "vdW-DF2 single point (72 atoms): 100 s on 16 vCPUs (AMD EPYC)."]}